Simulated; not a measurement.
{"property": "core-level binding energies and their shifts (XPS)", "surface": "α-cristobalite SiO₂(101) with 4.9 single silanols per nm²", "species": "COF2 (carbonyl fluoride), after a reaction on the surface. It has become CHF2O2 (with OH from the slab, bonded to the surface's Si). Within the slab 1 Si–O bond opened.", "structure_from": "r²SCAN+rVV10 in our DFT code relaxed it, after a search with a learned potential. That search was for the whole adsorbate and met this product on the way, so other products may lie lower, and the barrier to it wasn't calculated. In that functional it lies at -0.75 eV from the clean slab and the free adsorbate.", "series": ["Core levels of the products of the adsorption of fluorinating gases on α-cristobalite SiO₂(101) with 4.9 single silanols per nm², changing the gas", "Core levels of the products of the adsorption of compounds of C on α-cristobalite SiO₂(101) with 4.9 single silanols per nm², changing the ligands", "Core levels of the products of the adsorption of COF2 on the metals, nitrides and oxides that meet in selective deposition, changing the surface"], "slab": "The slab was cut from the bulk crystal, with two sheets of tetrahedra. Its lowest layers are held at the bulk's places, and their cut bonds are capped with H. Its top was annealed with the learned potential PET-MAD-S 1.6, and r²SCAN+rVV10 then chose among several forms. Here its cell has 65 O, 32 Si, 16 H, C and 2 F in all, on 1.63 nm², which makes 0.61 of the added species per nm².", "definition": "A binding energy is the energy that takes one electron out of that atom's core shell, with the other electrons relaxed and the nuclei held, as in the main line of an X-ray photoelectron spectrum (XPS). It counts from the clean face's vacuum level, with the substrate's own lines held where they are on the clean face, as spectra are aligned in practice. A measured spectrum counts from the sample's Fermi level, and so lies several eV lower, so it's the distances between the lines here, the substrate's included, that compare with one. A shift is this line less the other, so that a positive one is a higher binding energy. Its initial-state part is the change in the depth of the shell's Kohn–Sham level without a hole, and its final-state part is the rest, which is negative where the hole is better screened. Satellites, multiplets and vibrations are left out.", "method": "Plane-wave PAW DFT in VASP 6.6.1, in r²SCAN, HSE06 and PBEsol, all on that one structure, with a cutoff of 450 eV, real-space projectors, Gaussian smearing of 0.05 eV, the Γ point, and the Coulomb kernel cut off across the vacuum. The PAW files are O, Si_GW, H, C and F. Each energy is the difference of two self-consistent total energies, with and without the hole (ΔSCF). The hole is spherical and has no spin, and the rest of the core is frozen. The runs have no spin. The electron leaves the slab. Our own classical correction turns the thin slab, with a hole in every cell, into a thick solid with one hole. It treats the hole as a charge in a layered dielectric (after Komsa and Pasquarello, Phys. Rev. Lett. 110, 095505, 2013), whose permittivity is the slab's own answer to a field in r²SCAN. With a hole the bands' fillings are held, with few or no empty bands, so VASP's warnings of too few bands and of their order are expected. The energy is minimised until a step gains under 3 meV, or for at most 16 steps (twice, if those still gain over 30), in PBEsol from the ground state's orbitals, and then in each other functional from the last one's. That aims at the state which grows out of the ground state, though where the hole pulls an empty level down, electrons can drift into it. Charges are Bader's, from critic2, and count the hole's own. They're only a rough guide to a shift, since a hole makes its atom's basin swell, and the border between two atoms of one element moves easily. So a species' gain of Bader electrons overstates what the hole draws from the slab, most of all where its atom is bonded to the surface. A bond here is a distance within about 0.4 Å of the sum of two covalent radii.", "scale": "The calculation gives only differences, so each functional is made to match one measured line of each element, which no shift depends on: O 1s at 539.9 eV in H2O gas (as given by Ozaki et al., 2016); C 1s at 290.84 eV in CH4 gas (as given by Wang and Chong, 2025); F 1s at 694.31 eV in HF gas (as given by Beach, 1985); Si 2p3/2 at 107.1 eV in SiH4 gas (our estimate from the 107.3 eV that Ozaki et al., 2016 give for Si 2p, which we take for the doublet's centre).", "known_errors": "Our lab check was on OH, water and small molecules on oxides, half of them on TiO₂. r²SCAN missed 14 measured shifts between two lines of one element in one sample by 0.30 eV on average, or 11% of their mean size (HSE06 by 0.31 eV and PBEsol by 0.29 eV), and by 1.1 at most, and had the right sign in 14 of the 14 of 0.2 eV or more. It missed 4 distances between lines of unlike elements by 0.34 eV on average, or 0.16% (HSE06 by 0.26 eV and PBEsol by 0.53 eV), and by 0.5 at most. That met our own marks. It had no case like this one, with such a species on this sort of substrate, so these values' errors may be larger. On the molecules by which we chose the PAW files, r²SCAN's shifts differed on average from those of all-electron PySCF, whose whole core relaxes, by 0.03 eV for O (2%; 8 molecules; 0.05 eV in the final-state part alone), 0.05 eV for C (1%; 10 molecules; 0.03 eV in the final-state part alone), 0.03 eV for F (3%; 8 molecules; 0.01 eV in the final-state part alone) and 0.18 eV for Si (7%; 6 molecules; 0.11 eV in the final-state part alone). In tests on a few insulators and semiconductors, a line moved by 0.03 eV on average and 0.16 at most with the holes twice as far apart, at the same coverage (21 holes, in PBEsol); by 0.03 eV on average and 0.10 at most with a thicker slab (9 holes, in PBEsol); by 0.01 eV on average and 0.08 at most with a finer k-mesh (15 holes, in PBEsol); by 0.03 eV on average and 0.13 at most with a cutoff of 600 eV and exact projectors (9 holes, in r²SCAN). Between our thin slabs of one compound, the distance of the substrate's own lines from each other varies by up to about 0.4 eV (0.7 in SrTiO₃). No shift of a surface species from a free molecule was checked against measurements, and such a one also has the error of the face's vacuum level. The lines are for this coverage, and include the field of the species in the other cells. In three PBEsol tests outside metals, a quarter of the coverage moved a line by 0.14 to 0.37 eV, or 14 to 27% of the species' change to the vacuum level. A line also depends on its structure: bonds 0.02 Å shorter moved one molecule's Hf 4f by 0.22 eV.", "substrate": {"about": "Its own lines are of a hole on one atom near the clean slab's middle, which is only 4 Å under its outermost atoms, moved by their initial-state shifts to the mean of that element's atoms there.", "binding_energy_eV": {"Si 2p3/2": {"r²SCAN": 108.64, "HSE06": 108.69, "PBEsol": 108.4}, "O 1s": {"r²SCAN": 537.97, "HSE06": 537.95, "PBEsol": 537.94}}, "electronic_permittivity_in_the_slab's_middle_in_r²SCAN": 2.2, "change_of_the_vacuum_level_from_the_clean_face's_in_r²SCAN_eV": 0.22}, "lines": [{"line": "O 1s", "atom": "O1", "which_is": "O in CF2O, bonded to C, and to Si of the surface", "atoms_like_it_with_itself": 1, "bond_lengths_ang": {"C": [1.36], "surface Si": [1.63]}, "height_over_the_clean_face's_outermost_heavy_atom_ang": -0.5, "binding_energy_eV": {"r²SCAN": 538.94, "HSE06": 538.95, "PBEsol": 538.9}, "shifts": [{"from": "the substrate's own line", "eV": {"r²SCAN": 0.97, "HSE06": 0.99, "PBEsol": 0.95}, "initial-state_part_in_r²SCAN_eV": 0.7, "final-state_part_in_r²SCAN_eV": 0.27}, {"from": "free COF2's O bonded to C", "eV": {"r²SCAN": -1.66, "HSE06": -1.7, "PBEsol": -1.71}, "initial-state_part_in_r²SCAN_eV": -0.07, "final-state_part_in_r²SCAN_eV": -1.59}], "in_r²SCAN": {"bader_charge_without_and_with_the_hole_e": [-1.43, -0.79], "species'_gain_of_bader_electrons_with_the_hole": 0.27, "correction_for_the_hole's_images_already_included_eV": 2.03}}, {"line": "C 1s", "atom": "C2", "which_is": "C in CF2O, bonded to 2 F and O, and to O of the surface", "atoms_like_it_with_itself": 1, "bond_lengths_ang": {"F": [1.34, 1.36], "O": [1.36], "surface O": [1.35]}, "height_over_the_clean_face's_outermost_heavy_atom_ang": 0.8, "binding_energy_eV": {"r²SCAN": 298.57, "HSE06": 298.82, "PBEsol": 298.28}, "shifts": [{"from": "free COF2's C bonded to O and 2 F", "eV": {"r²SCAN": -0.96, "HSE06": -1.0, "PBEsol": -0.97}, "initial-state_part_in_r²SCAN_eV": 0.62, "final-state_part_in_r²SCAN_eV": -1.58}], "in_r²SCAN": {"bader_charge_without_and_with_the_hole_e": [2.46, 1.25], "species'_gain_of_bader_electrons_with_the_hole": 0.74, "correction_for_the_hole's_images_already_included_eV": 2.13}}, {"line": "F 1s", "atom": "F3", "which_is": "F in CF2O, bonded to C", "atoms_like_it_with_itself": 2, "bond_lengths_ang": {"C": [1.36]}, "height_over_the_clean_face's_outermost_heavy_atom_ang": 1.1, "binding_energy_eV": {"r²SCAN": 692.99, "HSE06": 692.99, "PBEsol": 692.91}, "shifts": [{"from": "free COF2's F bonded to C", "eV": {"r²SCAN": -2.56, "HSE06": -2.56, "PBEsol": -2.57}, "initial-state_part_in_r²SCAN_eV": -1.41, "final-state_part_in_r²SCAN_eV": -1.15}], "in_r²SCAN": {"bader_charge_without_and_with_the_hole_e": [-0.67, 0.07], "species'_gain_of_bader_electrons_with_the_hole": 0.21, "correction_for_the_hole's_images_already_included_eV": 2.15}}, {"line": "Si 2p3/2", "atom": "Si4", "which_is": "surface Si bonded to 3 O, and to O of the species", "atoms_like_it_with_itself": 1, "bond_lengths_ang": {"O": [1.61, 1.61, 1.62], "species O": [1.63]}, "height_over_the_clean_face's_outermost_heavy_atom_ang": -1.9, "binding_energy_eV": {"r²SCAN": 108.88, "HSE06": 108.94, "PBEsol": 108.62}, "shifts": [{"from": "the substrate's own line", "eV": {"r²SCAN": 0.23, "HSE06": 0.25, "PBEsol": 0.21}, "initial-state_part_in_r²SCAN_eV": 0.21, "final-state_part_in_r²SCAN_eV": 0.02}], "in_r²SCAN": {"bader_charge_without_and_with_the_hole_e": [3.23, 3.51], "correction_for_the_hole's_images_already_included_eV": 1.92}}, {"line": "O 1s", "atom": "O5", "which_is": "surface O bonded to H, and to C of the species", "atoms_like_it_with_itself": 1, "bond_lengths_ang": {"H": [0.98], "species C": [1.35]}, "hydrogen_bonds": ["donated to O, 1.80 Å from the H", "accepted from O, 2.09 Å from the H"], "height_over_the_clean_face's_outermost_heavy_atom_ang": 1.3, "binding_energy_eV": {"r²SCAN": 539.38, "HSE06": 539.42, "PBEsol": 539.32}, "shifts": [{"from": "the substrate's own line", "eV": {"r²SCAN": 1.41, "HSE06": 1.47, "PBEsol": 1.38}, "initial-state_part_in_r²SCAN_eV": 0.67, "final-state_part_in_r²SCAN_eV": 0.74}], "in_r²SCAN": {"bader_charge_without_and_with_the_hole_e": [-1.23, -0.71], "correction_for_the_hole's_images_already_included_eV": 2.15}}], "agreement_of_the_functionals": {"shifts_whose_sign_they_agree_on": 6, "shifts_whose_sign_they_disagree_on": 0, "their_mean_span": "0.04 eV, or 3% of the shifts' mean size"}, "clean_face's_top_atoms'_binding_energies_in_r²SCAN_eV": ["O bonded to H and Si, 0.3 Å deep: 538.52", "Si bonded to 4 O, 1.4 Å deep: 108.74", "O bonded to 2 Si, 1.3 Å deep: 538.13", "Si bonded to 4 O, 1.8 Å deep: 108.64", "O bonded to 2 Si, 1.9 Å deep: 538.04", "Si bonded to 4 O, 2.3 Å deep: 108.73", "O bonded to 2 Si, 2.9 Å deep: 537.98", "Si bonded to 4 O, 2.9 Å deep: 108.63"], "structure": {"about": "In Å, with z along the outward normal. The atoms with lines are numbered, and the rest of the species and the slab's nearest atoms follow.", "cell_ang": [[12.857, 0.0, 0.0], [-2.052, 12.692, 0.0], [0.0, 0.0, 20.0]], "atoms": ["O1 0.00 0.00 0.00", "C2 0.26 -0.12 1.32", "F3 0.76 -1.36 1.58", "Si4 -0.11 -0.87 -1.37", "O5 1.10 0.84 1.77", "F -0.89 -0.01 2.01", "H 1.99 0.64 1.40", "O -1.63 -1.31 -1.68", "O 0.75 -2.23 -1.33", "O 0.47 0.16 -2.47", "H 0.27 2.59 0.98", "O 3.48 0.09 0.57", "Si 1.25 1.59 -2.38", "Si -3.10 -0.67 -1.80", "Si 0.65 -3.79 -1.75", "O -0.31 3.26 0.58", "H 3.62 -0.86 0.66", "O 2.42 1.58 -1.26", "O -2.95 0.89 -1.40", "O 0.23 2.78 -2.00"]}, "run_times": ["the ground state of a slab in VASP, in PBEsol and then r²SCAN and then HSE06, with its answer to a field (116 atoms): 1,020 s on 16 vCPUs (Intel Xeon).", "a core hole of a slab in VASP, in PBEsol and then r²SCAN and then HSE06, 5 runs (116 atoms): 650 to 925 s each on 16 vCPUs (AMD EPYC, Intel Xeon)."]}